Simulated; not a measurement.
{"series": "Mg in place of Nb at the dislocations of Nb", "what_changes": "the dislocation", "about": "These values are gathered from the members' own records, and the series may have further members that aren't given here. A pair of members is compared in the methods that have both. The methods disagree on it if two put it in opposite orders, each by more than any stated margin, and it's otherwise too close to tell if one is within that margin. Signs are counted likewise. A percentage is null where the mean size is within the margin. Agreement between methods doesn't show that they're right.", "quantities": [{"quantity": "the binding energy at the best place found, in eV (positive for attraction)", "methods_and_checks": ["Plane-wave PAW DFT, on periodic arrays of dislocations 1 to 4 nm apart. PBEsol relaxed the structures, or RPBE those of Fe, Co and Ni, and the other methods are single points. This kind of calculation narrowly missed its check against measurements. r²SCAN gave 9 of 13 bindings within a factor of 1.5 (median error 18%), while H in Al, N in Fe, O in Ta and Ag in Al were 36 to 70% too weak. Differences between like cases had 13 of 16 signs right, but a median error of 53%, where 50% was allowed. That covers only the hosts Al, Fe, Ni, Cu, Ag, Ta and W."], "members": [{"member": "1/2⟨111⟩ edge dislocation", "PBEsol": 0.33, "r²SCAN": 0.3, "RPBE": 0.32}, {"member": "1/2⟨111⟩ screw dislocation", "PBEsol": 0.04, "r²SCAN": 0.01, "RPBE": 0.03}, {"member": "1/2⟨111⟩ 71° mixed dislocation", "PBEsol": 0.2, "r²SCAN": 0.17, "RPBE": 0.21}], "agreement": {"margin": 0.03, "all methods": {"on_each_member's_sign": {"agree": 2, "disagree": 0, "too_close_to_tell": 1}, "on_each_pair's_order": {"agree": 3, "disagree": 0}}, "r²SCAN against PBEsol": {"on_each_member's_sign": {"agree": 2, "disagree": 0, "too_close_to_tell": 1}, "on_each_pair's_order": {"agree": 3, "disagree": 0}, "mean_difference": -0.03, "mean_absolute_difference_as_percent_of_the_mean_size": 15.8, "mean_absolute_difference_in_changes_between_members_as_percent_of_their_mean_size": 0.0}, "RPBE against PBEsol": {"on_each_member's_sign": {"agree": 2, "disagree": 0, "too_close_to_tell": 1}, "on_each_pair's_order": {"agree": 3, "disagree": 0}, "mean_difference": -0.00333, "mean_absolute_difference_as_percent_of_the_mean_size": 5.3, "mean_absolute_difference_in_changes_between_members_as_percent_of_their_mean_size": 6.9}}}]}